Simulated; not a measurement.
{"formula": "Hg3AsS4Br", "space_group": "P6_3mc", "property": "an insulator's quasiparticle gap, as photoemission measures it", "method": {"name": "a repeat of G₀W₀, starting from the crystal as relaxed in r²SCAN", "program": "VASP 6.6.1", "settings": {"start": "r²SCAN"}, "as_run": ["G₀W₀ was repeated only on a coarser k-mesh and with the smaller bases, with no estimate of the repeat's own error. The corrections for finer meshes and for the largest basis are our DFT code's in both results, and are unchecked."], "by_quantity": ["band gap, least direct gap: G₀W₀ from r²SCAN"], "the_first_calculation_in_general": "One step of many-body perturbation theory corrects a starting functional's band edges for screened exchange and correlation. Excitons, phonons and spin–orbit coupling, which usually lower absorption edges, are left out. Started from r²SCAN it averaged 0.1 eV above 24 simple solids' measured gaps, and started from HSE06 0.3, scattering by 0.2. From r²SCAN, shallow filled d levels left gaps too narrow, by 1.4 eV in CuCl and 0.5 in ZnO, probably partly because our basis is incomplete. Our DFT code calculates the quasiparticle levels. Our own scripts extrapolate them in plane waves and k-points, interpolate the corrections onto the crystal's denser bands, and for heavy atoms may estimate spin–orbit coupling from its effect in r²SCAN."}, "notes": ["VASP repeated G₀W₀ from r²SCAN on the ground state's structure, with its own PAW files, on 1 k-point. A band edge lies off that mesh, so the two codes are taken to differ there as they do on it. VASP also repeated the runs that extrapolate the basis, up to a cutoff of 165 eV in the screening, on a coarse mesh. The corrections for finer meshes and higher cutoffs are our DFT code's."], "caution": "Some of these results are doubtful; see the notes after them.", "structure": {"cell": {"a": 7.505, "c": 9.626}, "sites": [["Hg", "6c", 0.496, 0.504, 0], ["As", "2a", 0, 0, 0.0128], ["S", "2b", "1/3", "2/3", 0.1328], ["S", "6c", 0.1492, 0.8508, 0.3874], ["Br", "2b", "1/3", "2/3", 0.7174]], "relaxed_in": "r²SCAN", "starting_structure": "a measured one from the Crystallography Open Database"}, "values": {"band_gap_by_G₀W₀_from_r²SCAN_in_eV": 2.73, "least_direct_gap_by_G₀W₀_from_r²SCAN_in_eV": 2.99, "excess_of_the_least_direct_gap_over_the_band_gap_by_G₀W₀_from_r²SCAN_in_eV": 0.26}, "notes_on_the_results": {"notes": ["Band gap by G₀W₀: 2.73 eV with VASP's runs in place of those of our DFT code, against 2.65 from our DFT code alone. The least direct gap is 2.99 eV, against 2.91.", "G₀W₀ was repeated only on a coarser k-mesh and with the smaller bases, with no estimate of the repeat's own error. The corrections for finer meshes and for the largest basis are our DFT code's in both results, and are unchecked."]}, "run_times": {"this_calculation": ["VASP, G₀W₀@r²SCAN quasiparticle energies with their ground state, 2 runs (18 atoms, 1 k-point): 15 min (1,200 bands, 100 eV screening cutoff) and 15 min (1,280 bands, 105 eV screening cutoff) on 16 vCPUs (AMD EPYC).", "VASP, G₀W₀@r²SCAN quasiparticle energies with their ground state (18 atoms, 1 k-point, 2,400 bands, 165 eV screening cutoff): 13 min on 60 vCPUs (AMD EPYC).", "Together these used 21 vCPU-hours."]}}